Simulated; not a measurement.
{"formula": "RbAmO3", "space_group": "Pm-3m", "property": "magnetic ground state among collinear orders", "method": {"name": "r²SCAN", "program": "dft", "known_error": "On compounds of Ce, Yb and the actinides in our tests, it told rightly whether a magnet has a net moment or is an antiferromagnet in 29 of 41, and gave moments to 30 of 43 that have no magnetic order."}, "notes": ["The moments are spins alone, and a site's is that within a sphere whose radius is about 0.4 of its atom's shortest bond.", "The values with spin–orbit coupling rest on a further run, with no atom moved and the spins started along c. All the others leave it out.", "Nearly all the compounds of Am from which the hull is built are copies of like elements' compounds, so a missing competing phase is likelier than usual.", "A partly filled 5f shell has several states in r²SCAN, and a calculation can end in one that is up to 0.1 eV per atom above the lowest, with another gap and another ranking of the magnetic orders. In our tests against measurement, r²SCAN bound trivalent americium too weakly, by about 0.8 eV for each Am atom, and tetravalent by 0.4. So it can make americium divalent where it really isn't.", "The moments on americium are the spins alone, without the orbital moment, which opposes the spin and is usually as large or larger. The real moments on americium, and their order, may be quite different, or they may vanish.", "The fillings of the 5f orbitals in these states weren't compared, so some of the difference between them may not be a coupling of the spins.", "r²SCAN puts the filled 5f levels of americium too high and the empty ones too low, so the real gap may be much wider than r²SCAN's, as it was by 1.5 to 2 eV in our tests of three dioxides.", "With spin–orbit coupling a gap in r²SCAN is usually too narrow, so it needn't be nearer the real one than the gap without."], "caution": "Some of these results are doubtful; see the notes after them.", "values": {"magnetic_order": "antiferromagnetic", "kind_of_order_is_decided_in_this_method": true, "net_moment_μB_per_formula_unit": 0.0, "site_moments_μB": {"Am": [4.05, -4.05]}, "with_spin_orbit": {"sizes_of_spin_moments_μB": {"Am": 3.81}}, "without_it_on_the_same_k_points": {"sizes_of_spin_moments_μB": {"Am": 4.05}}, "list_of_orders": [{"order": "the ground state's order (spins opposed in all of the Am–Am pairs at 4.29 Å)", "energy_meV_per_magnetic_atom": -99}, {"order": "spins opposed in 2/3 of the Am–Am pairs at 4.29 Å", "energy_meV_per_magnetic_atom": -43}, {"order": "spins opposed in 1/3 of the Am–Am pairs at 4.29 Å", "energy_meV_per_magnetic_atom": -6.8}, {"order": "parallel spins", "energy_meV_per_magnetic_atom": 0}]}, "structure": {"cell": {"a": 4.271}, "sites": [["Rb", "1a", 0, 0, 0], ["Am", "1b", 0.5, 0.5, 0.5], ["O", "3c", 0, 0.5, 0.5]], "relaxed_in": "r²SCAN", "starting_structure": "a guess, made by putting other elements into another crystal's structure, with its cell estimated from like compounds, by learned potentials and a fit to DFT's volumes"}, "ground_state": {"method": "r²SCAN", "program": "dft", "energy_above_hull_meV_per_atom": 18}, "notes_on_the_results": {"notes": ["By their coarse meshes of k-points, the list's energies can be several meV off.", "Spins are opposed in all of the Am–Am pairs at 4.27 Å and in none at 6.04 Å. The spins form alternating (111) layers, 2.5 Å apart. The pairs that O bridges at over 140° are Am–O–Am at 4.27 Å (180°), all opposed.", "This is the lowest state found from 12 collinear starts. The list's distances and energies, per Am, are from rougher runs with fewer k-points, on the structure relaxed from parallel spins. With the two compared states relaxed and with the full k-points, this state lies 103 meV per Am below parallel spins. In the list, the states at −6.8 and 0 are metals."]}}